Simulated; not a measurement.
{"material": "amorphous Hf₀.₅Mg₀.₅O₁.₂₉N₀.₁₄ on 3C-SiC", "family": "amorphous insulators on silicon, germanium and other cubic channels", "design": {"channel": "3C-SiC", "host": "Mg", "guest": "Hf", "share": 0.5, "nitrogen": 0.1}, "what": "one periodic stack of amorphous Hf₀.₅Mg₀.₅O₁.₂₉N₀.₁₄ and 3C-SiC(001), with two interfaces", "formula": "Hf19Mg19C60N8O65Si70", "method": "A stack is periodic, with two abrupt interfaces on 3C-SiC(001), and has no native oxide, interlayer, hydrogen or fixed charge. Both of the channel's faces end in Si. The insulator has just enough extra anions to take the electrons of the faces' cut bonds. The insulator was melted and quenched between the faces by the learned potential PET-MAD, with every mass set to 25 u, under restraints that keep the channel whole, its back bonds free of anions, the anions apart and the film unpolarised. Then r²SCAN relaxed it for up to about eight steps at one k-point, with the channel's inner planes held, and lined up the two sides by the potentials at their atoms. The insulator's edges are medians over 6 cells of the glass alone, which PET-MAD quenched and r²SCAN relaxed. They are from PBE0 with 1/ε∞ of exact exchange, in one snapshot of PET-MAD's zero-point and 300 K vibrations. The channel's edges are HSE06's at r²SCAN's lattice, with the valence edge raised as spin–orbit coupling raises r²SCAN's. The code is our DFT code, but for the channel's lattice and spin–orbit shift and the glass's ε∞, which are VASP's.", "check_against_measurements": {"summary": "This method failed its check, against internal photoemission from one group on 12 channels and photoemission from seven groups on silicon. Between channels, a change in the insulator's conduction edge over the channel's valence edge was 0.68 eV off (root mean square), where 0.5 was allowed and predicting no change gives 0.70. A change of insulator was 0.69 eV off for electrons, against 0.64, and 0.87 for holes, against 0.92. Without silica, both were about twice as far off as predicting no change. Against internal photoemission, the conduction edges of insulators other than silica lay 0.5 eV too low on silicon, on average, and 0.5 eV too high on germanium. Barriers for holes were 0.7 eV too high on average, and Al₂O₃'s and HfO₂'s on silicon 0.9 to 2.3 eV too high. Nine of the alloy channels weren't compared, SiGe among them. The channel's gap, which the barrier for electrons subtracts, is unchecked, as are the density, the permittivity and the bonds.", "properties": {}}, "caveats": ["The potential feels no long-range field, and it sets where the ions near the interface end up, and so the interface's dipole. Melting eight pairs again in r²SCAN moved their mean barriers by up to 0.7 eV, and the standard errors leave that out.", "A stack has a gap if r²SCAN gives it over 0.3 eV at its one k-point. The others are averaged in, and the mean is unsound if they are the majority.", "By our own rule, a cell is partly crystallised if its cations' strongest Bragg peak is over half a perfect crystal's. Glassy ones have 0.15 to 0.4 of it, and some lie between.", "The hybrid's gaps of these glasses can miss those of real films by about 2 eV either way. Silica's is 9.9 eV against a measured 8.9 (Afanas'ev and Stesmans, 2000)."], "this_stack": {"electron_barrier_ev": 2.39, "hole_barrier_ev": 0.678, "r2scan_gap_at_one_k_point_ev": 2.272}, "mean_of_all_stacks": {"electron_barrier_ev": 2.402, "hole_barrier_ev": 0.667, "percent_with_a_gap": 100.0}, "partly_crystallised": false, "strongest_bragg_peak_of_the_cations": 0.394, "mean_atom_of_the_channel_faces": {"bonds_to_insulator_anions": 2.05, "bonds_to_insulator_cations": 0.05, "bonds_along_the_face": 0.0, "share_with_under_four_bonds": 0.0}, "largest_force_left_ev_angstrom": 0.136, "quench_ps": 14.1, "structure_from_learned_potential": {"lattice_angstrom": [[8.708, 4.354, 0.0], [-4.354, 8.708, 0.0], [0.0, 0.0, 29.382]], "sites_fractional": [["Si", 0.008, 0.9998, 0.4428], ["Si", 0.2986, 0.1048, 0.4462], ["Si", 0.2162, 0.4146, 0.4474], ["Si", 0.508, 0.5046, 0.4392], ["Si", 0.4302, 0.806, 0.4454], ["Si", 0.718, 0.9057, 0.4402], ["Si", 0.5744, 0.1944, 0.4441], ["Si", 0.8655, 0.2808, 0.4509], ["Si", 0.7882, 0.5976, 0.44], ["Si", 0.0719, 0.6963, 0.4459], ["C", 0.2452, 0.2573, 0.4097], ["C", 0.3536, 0.9492, 0.4101], ["C", 0.4537, 0.6551, 0.4062], ["C", 0.5471, 0.3496, 0.406], ["C", 0.6485, 0.0521, 0.4069], ["C", 0.7529, 0.7505, 0.4046], ["C", 0.8461, 0.4404, 0.4106], ["C", 0.9446, 0.1513, 0.4097], ["C", 0.0493, 0.8471, 0.4073], ["C", 0.1502, 0.5555, 0.41], ["Si", 0.0967, 0.2037, 0.372], ["Si", 0.203, 0.8982, 0.3714], ["Si", 0.2992, 0.6036, 0.3704], ["Si", 0.3957, 0.3007, 0.3701], ["Si", 0.4997, 0.9993, 0.3702], ["Si", 0.6017, 0.7019, 0.3683], ["Si", 0.6986, 0.3966, 0.3699], ["Si", 0.7987, 0.1015, 0.3701], ["Si", 0.9024, 0.8001, 0.3687], ["Si", 0.9994, 0.4963, 0.3718], ["C", 0.15, 0.05, 0.3334], ["C", 0.45, 0.15, 0.3334], ["C", 0.35, 0.45, 0.3334], ["C", 0.65, 0.55, 0.3334], ["C", 0.55, 0.85, 0.3334], ["C", 0.85, 0.95, 0.3334], ["C", 0.75, 0.25, 0.3334], ["C", 0.05, 0.35, 0.3334], ["C", 0.95, 0.65, 0.3334], ["C", 0.25, 0.75, 0.3334], ["Si", 0.0, 0.0, 0.2964], ["Si", 0.3, 0.1, 0.2964], ["Si", 0.2, 0.4, 0.2964], ["Si", 0.5, 0.5, 0.2964], ["Si", 0.4, 0.8, 0.2964], ["Si", 0.7, 0.9, 0.2964], ["Si", 0.6, 0.2, 0.2964], ["Si", 0.9, 0.3, 0.2964], ["Si", 0.8, 0.6, 0.2964], ["Si", 0.1, 0.7, 0.2964], ["C", 0.25, 0.25, 0.2593], ["C", 0.35, 0.95, 0.2593], ["C", 0.45, 0.65, 0.2593], ["C", 0.55, 0.35, 0.2593], ["C", 0.65, 0.05, 0.2593], ["C", 0.75, 0.75, 0.2593], ["C", 0.85, 0.45, 0.2593], ["C", 0.95, 0.15, 0.2593], ["C", 0.05, 0.85, 0.2593], ["C", 0.15, 0.55, 0.2593], ["Si", 0.1, 0.2, 0.2223], ["Si", 0.2, 0.9, 0.2223], ["Si", 0.3, 0.6, 0.2223], ["Si", 0.4, 0.3, 0.2223], ["Si", 0.5, 1.0, 0.2223], ["Si", 0.6, 0.7, 0.2223], ["Si", 0.7, 0.4, 0.2223], ["Si", 0.8, 0.1, 0.2223], ["Si", 0.9, 0.8, 0.2223], ["Si", 1.0, 0.5, 0.2223], ["C", 0.15, 0.05, 0.1852], ["C", 0.45, 0.15, 0.1852], ["C", 0.35, 0.45, 0.1852], ["C", 0.65, 0.55, 0.1852], ["C", 0.55, 0.85, 0.1852], ["C", 0.85, 0.95, 0.1852], ["C", 0.75, 0.25, 0.1852], ["C", 0.05, 0.35, 0.1852], ["C", 0.95, 0.65, 0.1852], ["C", 0.25, 0.75, 0.1852], ["Si", 0.0, 0.0, 0.1482], ["Si", 0.3, 0.1, 0.1482], ["Si", 0.2, 0.4, 0.1482], ["Si", 0.5, 0.5, 0.1482], ["Si", 0.4, 0.8, 0.1482], ["Si", 0.7, 0.9, 0.1482], ["Si", 0.6, 0.2, 0.1482], ["Si", 0.9, 0.3, 0.1482], ["Si", 0.8, 0.6, 0.1482], ["Si", 0.1, 0.7, 0.1482], ["C", 0.25, 0.25, 0.1111], ["C", 0.35, 0.95, 0.1111], ["C", 0.45, 0.65, 0.1111], ["C", 0.55, 0.35, 0.1111], ["C", 0.65, 0.05, 0.1111], ["C", 0.75, 0.75, 0.1111], ["C", 0.85, 0.45, 0.1111], ["C", 0.95, 0.15, 0.1111], ["C", 0.05, 0.85, 0.1111], ["C", 0.15, 0.55, 0.1111], ["Si", 0.0961, 0.2015, 0.071], ["Si", 0.1977, 0.9006, 0.0758], ["Si", 0.3016, 0.5952, 0.0739], ["Si", 0.4016, 0.3015, 0.0716], ["Si", 0.5008, 0.0011, 0.0761], ["Si", 0.598, 0.7012, 0.0761], ["Si", 0.6958, 0.4003, 0.0732], ["Si", 0.8013, 0.1032, 0.0734], ["Si", 0.9008, 0.8005, 0.0765], ["Si", 0.0004, 0.4947, 0.0728], ["C", 0.1442, 0.0453, 0.036], ["C", 0.4533, 0.144, 0.0374], ["C", 0.3513, 0.451, 0.0301], ["C", 0.6442, 0.5572, 0.0373], ["C", 0.549, 0.8514, 0.0397], ["C", 0.854, 0.9474, 0.0381], ["C", 0.7443, 0.2512, 0.0341], ["C", 0.0465, 0.3477, 0.0284], ["C", 0.9477, 0.6515, 0.0402], ["C", 0.2502, 0.7495, 0.0409], ["Si", 0.0013, 0.9763, 0.9981], ["Si", 0.301, 0.0918, 0.0038], ["Si", 0.2055, 0.3957, 0.9858], ["Si", 0.4965, 0.5332, 0.9965], ["Si", 0.3928, 0.815, 0.0058], ["Si", 0.7031, 0.8905, 0.0054], ["Si", 0.6017, 0.1731, 0.9973], ["Si", 0.8775, 0.3238, 0.9932], ["Si", 0.796, 0.6144, 0.0044], ["Si", 0.1021, 0.6907, 0.007], ["Mg", 0.6968, 0.3846, 0.915], ["Mg", 0.1878, 0.7618, 0.8287], ["O", 0.5225, 0.8681, 0.5683], ["O", 0.7838, 0.4195, 0.5716], ["Mg", 0.5185, 0.1929, 0.8298], ["O", 0.0973, 0.907, 0.6657], ["O", 0.9623, 0.9795, 0.7394], ["O", 0.5654, 0.2407, 0.5734], ["Hf", 0.6221, 0.4757, 0.6073], ["Mg", 0.9574, 0.7643, 0.5351], ["Mg", 0.559, 0.0001, 0.7181], ["O", 0.6316, 0.7025, 0.8774], ["Mg", 0.7609, 0.2216, 0.5551], ["Hf", 0.3726, 0.7205, 0.7347], ["Hf", 0.4935, 0.3793, 0.7089], ["O", 0.0705, 0.8292, 0.9781], ["N", 0.79, 0.8254, 0.8092], ["O", 0.3755, 0.7504, 0.4941], ["Mg", 0.4051, 0.2934, 0.911], ["O", 0.2851, 0.3716, 0.7025], ["O", 0.0563, 0.4984, 0.654], ["O", 0.6655, 0.0241, 0.9747], ["O", 0.834, 0.4823, 0.9736], ["O", 0.8696, 0.45, 0.8739], ["Hf", 0.265, 0.5928, 0.5394], ["O", 0.2943, 0.678, 0.6681], ["O", 0.201, 0.1249, 0.7739], ["O", 0.0497, 0.2537, 0.5835], ["O", 0.1381, 0.9325, 0.859], ["O", 0.7637, 0.7774, 0.5433], ["O", 0.534, 0.1833, 0.6946], ["O", 0.0527, 0.6061, 0.5671], ["Hf", 0.8298, 0.6554, 0.8537], ["O", 0.8605, 0.9483, 0.4694], ["O", 0.2365, 0.4067, 0.9279], ["O", 0.1308, 0.7431, 0.495], ["O", 0.4897, 0.54, 0.5514], ["N", 0.9259, 0.1565, 0.8322], ["O", 0.708, 0.8666, 0.7145], ["Hf", 0.4299, 0.7956, 0.6257], ["O", 0.1338, 0.5637, 0.9737], ["Mg", 0.0465, 0.8698, 0.9124], ["Hf", 0.1035, 0.6935, 0.6299], ["Hf", 0.9095, 0.3845, 0.696], ["N", 0.2637, 0.7529, 0.5838], ["O", 0.3762, 0.912, 0.7118], ["O", 0.2733, 0.6402, 0.8748], ["Mg", 0.5458, 0.4954, 0.8137], ["N", 0.1535, 0.0456, 0.4744], ["O", 0.8468, 0.2562, 0.9444], ["O", 0.8241, 0.2609, 0.7527], ["Mg", 0.4581, 0.6306, 0.906], ["O", 0.0362, 0.4214, 0.7532], ["O", 0.9215, 0.6434, 0.4702], ["Hf", 0.1687, 0.9618, 0.7297], ["N", 0.4346, 0.1643, 0.4777], ["O", 0.603, 0.6791, 0.626], ["O", 0.555, 0.3691, 0.8649], ["Hf", 0.4746, 0.1532, 0.629], ["Mg", 0.0777, 0.1569, 0.5264], ["Hf", 0.7, 0.6939, 0.7511], ["Mg", 0.9796, 0.4235, 0.5515], ["O", 0.3476, 0.9504, 0.9756], ["N", 0.5002, 0.7386, 0.7906], ["O", 0.7101, 0.2417, 0.4735], ["O", 0.5618, 0.2412, 0.9504], ["O", 0.7497, 0.7539, 0.9761], ["O", 0.2611, 0.2241, 0.9743], ["Mg", 0.0385, 0.6236, 0.7582], ["N", 0.2683, 0.1352, 0.6271], ["O", 0.7166, 0.4116, 0.6697], ["O", 0.4327, 0.686, 0.9733], ["O", 0.1388, 0.4288, 0.4954], ["O", 0.5408, 0.5835, 0.7192], ["Mg", 0.7831, 0.0886, 0.9158], ["O", 0.6448, 0.5597, 0.4692], ["O", 0.6397, 0.0415, 0.8727], ["O", 0.6079, 0.0511, 0.7844], ["Hf", 0.0393, 0.071, 0.619], ["O", 0.3741, 0.461, 0.4712], ["Mg", 0.4305, 0.3321, 0.5333], ["O", 0.4517, 0.3769, 0.6383], ["Hf", 0.606, 0.8757, 0.8345], ["O", 0.7505, 0.5305, 0.7984], ["O", 0.0297, 0.6135, 0.8239], ["O", 0.9732, 0.6891, 0.9028], ["Hf", 0.7233, 0.8724, 0.6004], ["O", 0.5828, 0.8537, 0.4685], ["Hf", 0.1082, 0.5235, 0.8873], ["Mg", 0.5745, 0.7205, 0.5257], ["O", 0.1223, 0.3564, 0.8382], ["O", 0.9563, 0.0194, 0.9467], ["Hf", 0.8243, 0.062, 0.7813], ["O", 0.5548, 0.9633, 0.644], ["O", 0.8221, 0.059, 0.5967], ["O", 0.8821, 0.6461, 0.7192], ["O", 0.2673, 0.4158, 0.5741], ["Hf", 0.9191, 0.3608, 0.8113], ["Mg", 0.2365, 0.8924, 0.5291], ["Hf", 0.1516, 0.129, 0.8401], ["O", 0.442, 0.3587, 0.7765], ["Hf", 0.2094, 0.3395, 0.6364], ["O", 0.0714, 0.9709, 0.5598], ["Mg", 0.8965, 0.8402, 0.6933], ["Mg", 0.2292, 0.3325, 0.7651], ["N", 0.1833, 0.7734, 0.7595], ["O", 0.5422, 0.4894, 0.9461], ["O", 0.902, 0.787, 0.6271], ["O", 0.9317, 0.2724, 0.5018], ["O", 0.0158, 0.2285, 0.6704], ["O", 0.3386, 0.1673, 0.8625]]}, "structure_after_r2scan": {"lattice_angstrom": [[8.708, 4.354, 0.0], [-4.354, 8.708, 0.0], [0.0, 0.0, 29.382]], "sites_fractional": [["Si", 0.0098, 0.0, 0.4431], ["Si", 0.3013, 0.1043, 0.4463], ["Si", 0.2183, 0.4139, 0.448], ["Si", 0.51, 0.5049, 0.4394], ["Si", 0.4332, 0.8052, 0.4459], ["Si", 0.7199, 0.9061, 0.4402], ["Si", 0.5773, 0.1947, 0.4442], ["Si", 0.8695, 0.2801, 0.4512], ["Si", 0.7917, 0.5975, 0.4402], ["Si", 0.0752, 0.6965, 0.4467], ["C", 0.2473, 0.2572, 0.4097], ["C", 0.3556, 0.9482, 0.4101], ["C", 0.4552, 0.6551, 0.4063], ["C", 0.5483, 0.35, 0.406], ["C", 0.6501, 0.0519, 0.4067], ["C", 0.7544, 0.7504, 0.4047], ["C", 0.8481, 0.4402, 0.4105], ["C", 0.947, 0.1514, 0.4094], ["C", 0.0508, 0.8469, 0.4076], ["C", 0.152, 0.5549, 0.4104], ["Si", 0.0983, 0.2038, 0.3722], ["Si", 0.2037, 0.8981, 0.3719], ["Si", 0.3003, 0.6036, 0.3708], ["Si", 0.3967, 0.3013, 0.3704], ["Si", 0.5009, 0.999, 0.3705], ["Si", 0.6028, 0.7023, 0.3686], ["Si", 0.6999, 0.3965, 0.3702], ["Si", 0.8001, 0.1019, 0.3704], ["Si", 0.9036, 0.8001, 0.3691], ["Si", 0.0006, 0.4967, 0.3722], ["C", 0.15, 0.05, 0.3334], ["C", 0.45, 0.15, 0.3334], ["C", 0.35, 0.45, 0.3334], ["C", 0.65, 0.55, 0.3334], ["C", 0.55, 0.85, 0.3334], ["C", 0.85, 0.95, 0.3334], ["C", 0.75, 0.25, 0.3334], ["C", 0.05, 0.35, 0.3334], ["C", 0.95, 0.65, 0.3334], ["C", 0.25, 0.75, 0.3334], ["Si", 0.0, 0.0, 0.2964], ["Si", 0.3, 0.1, 0.2964], ["Si", 0.2, 0.4, 0.2964], ["Si", 0.5, 0.5, 0.2964], ["Si", 0.4, 0.8, 0.2964], ["Si", 0.7, 0.9, 0.2964], ["Si", 0.6, 0.2, 0.2964], ["Si", 0.9, 0.3, 0.2964], ["Si", 0.8, 0.6, 0.2964], ["Si", 0.1, 0.7, 0.2964], ["C", 0.25, 0.25, 0.2593], ["C", 0.35, 0.95, 0.2593], ["C", 0.45, 0.65, 0.2593], ["C", 0.55, 0.35, 0.2593], ["C", 0.65, 0.05, 0.2593], ["C", 0.75, 0.75, 0.2593], ["C", 0.85, 0.45, 0.2593], ["C", 0.95, 0.15, 0.2593], ["C", 0.05, 0.85, 0.2593], ["C", 0.15, 0.55, 0.2593], ["Si", 0.1, 0.2, 0.2223], ["Si", 0.2, 0.9, 0.2223], ["Si", 0.3, 0.6, 0.2223], ["Si", 0.4, 0.3, 0.2223], ["Si", 0.5, 1.0, 0.2223], ["Si", 0.6, 0.7, 0.2223], ["Si", 0.7, 0.4, 0.2223], ["Si", 0.8, 0.1, 0.2223], ["Si", 0.9, 0.8, 0.2223], ["Si", 1.0, 0.5, 0.2223], ["C", 0.15, 0.05, 0.1852], ["C", 0.45, 0.15, 0.1852], ["C", 0.35, 0.45, 0.1852], ["C", 0.65, 0.55, 0.1852], ["C", 0.55, 0.85, 0.1852], ["C", 0.85, 0.95, 0.1852], ["C", 0.75, 0.25, 0.1852], ["C", 0.05, 0.35, 0.1852], ["C", 0.95, 0.65, 0.1852], ["C", 0.25, 0.75, 0.1852], ["Si", 0.0, 0.0, 0.1482], ["Si", 0.3, 0.1, 0.1482], ["Si", 0.2, 0.4, 0.1482], ["Si", 0.5, 0.5, 0.1482], ["Si", 0.4, 0.8, 0.1482], ["Si", 0.7, 0.9, 0.1482], ["Si", 0.6, 0.2, 0.1482], ["Si", 0.9, 0.3, 0.1482], ["Si", 0.8, 0.6, 0.1482], ["Si", 0.1, 0.7, 0.1482], ["C", 0.25, 0.25, 0.1111], ["C", 0.35, 0.95, 0.1111], ["C", 0.45, 0.65, 0.1111], ["C", 0.55, 0.35, 0.1111], ["C", 0.65, 0.05, 0.1111], ["C", 0.75, 0.75, 0.1111], ["C", 0.85, 0.45, 0.1111], ["C", 0.95, 0.15, 0.1111], ["C", 0.05, 0.85, 0.1111], ["C", 0.15, 0.55, 0.1111], ["Si", 0.0967, 0.2013, 0.0711], ["Si", 0.1975, 0.8995, 0.0756], ["Si", 0.3025, 0.595, 0.0736], ["Si", 0.4022, 0.301, 0.0713], ["Si", 0.501, 0.0011, 0.0758], ["Si", 0.5978, 0.7007, 0.0757], ["Si", 0.6964, 0.3997, 0.0729], ["Si", 0.8016, 0.1028, 0.073], ["Si", 0.9012, 0.8009, 0.0759], ["Si", 0.0002, 0.4942, 0.0728], ["C", 0.1448, 0.0445, 0.0368], ["C", 0.4534, 0.1441, 0.0374], ["C", 0.3532, 0.451, 0.0303], ["C", 0.6444, 0.5563, 0.0373], ["C", 0.549, 0.8508, 0.04], ["C", 0.8546, 0.9481, 0.0376], ["C", 0.7458, 0.2507, 0.0344], ["C", 0.0478, 0.348, 0.0292], ["C", 0.9478, 0.6505, 0.0404], ["C", 0.2502, 0.7483, 0.0409], ["Si", 0.0039, 0.9778, 0.998], ["Si", 0.3006, 0.0918, 0.0042], ["Si", 0.2092, 0.3947, 0.9867], ["Si", 0.498, 0.5323, 0.9959], ["Si", 0.3931, 0.8146, 0.0061], ["Si", 0.7024, 0.8916, 0.005], ["Si", 0.6034, 0.1725, 0.9972], ["Si", 0.8808, 0.3222, 0.994], ["Si", 0.7961, 0.6139, 0.0048], ["Si", 0.1018, 0.6885, 0.0071], ["Mg", 0.7072, 0.3865, 0.9174], ["Mg", 0.1979, 0.7635, 0.83], ["O", 0.5317, 0.8673, 0.5695], ["O", 0.7982, 0.4198, 0.5721], ["Mg", 0.5455, 0.1848, 0.8345], ["O", 0.1125, 0.9044, 0.667], ["O", 0.9821, 0.9777, 0.742], ["O", 0.5813, 0.2382, 0.5735], ["Hf", 0.6373, 0.4762, 0.6077], ["Mg", 0.9694, 0.7644, 0.539], ["Mg", 0.5779, 1.0, 0.7185], ["O", 0.6476, 0.7048, 0.8782], ["Mg", 0.7784, 0.2201, 0.558], ["Hf", 0.3902, 0.7191, 0.736], ["Hf", 0.5101, 0.3799, 0.7085], ["O", 0.0685, 0.8278, 0.9792], ["N", 0.8083, 0.8273, 0.8102], ["O", 0.3814, 0.7503, 0.4951], ["Mg", 0.4203, 0.3058, 0.9102], ["O", 0.3012, 0.3681, 0.7017], ["O", 0.0712, 0.4928, 0.6552], ["O", 0.661, 0.0244, 0.9755], ["O", 0.8343, 0.4807, 0.9743], ["O", 0.8885, 0.4516, 0.8758], ["Hf", 0.2752, 0.5909, 0.5401], ["O", 0.3087, 0.6744, 0.6693], ["O", 0.2197, 0.1241, 0.7752], ["O", 0.0591, 0.2509, 0.5843], ["O", 0.1597, 0.9367, 0.8605], ["O", 0.7736, 0.7766, 0.5443], ["O", 0.5491, 0.183, 0.6954], ["O", 0.0655, 0.6033, 0.5687], ["Hf", 0.846, 0.6563, 0.8542], ["O", 0.8612, 0.9501, 0.469], ["O", 0.2491, 0.4088, 0.9292], ["O", 0.1363, 0.7406, 0.4957], ["O", 0.5029, 0.5386, 0.5518], ["N", 0.9412, 0.155, 0.8361], ["O", 0.7271, 0.8667, 0.715], ["Hf", 0.4414, 0.7963, 0.6274], ["O", 0.133, 0.5612, 0.9735], ["Mg", 0.0689, 0.8726, 0.9139], ["Hf", 0.1177, 0.6893, 0.6317], ["Hf", 0.9275, 0.3796, 0.6971], ["N", 0.2758, 0.7495, 0.5851], ["O", 0.3951, 0.9077, 0.7113], ["O", 0.285, 0.6438, 0.8765], ["Mg", 0.5644, 0.4954, 0.8139], ["N", 0.1561, 0.0446, 0.4738], ["O", 0.8557, 0.2556, 0.9448], ["O", 0.8436, 0.2583, 0.755], ["Mg", 0.4699, 0.641, 0.9065], ["O", 0.0545, 0.4191, 0.7544], ["O", 0.925, 0.6426, 0.4702], ["Hf", 0.1866, 0.9614, 0.7304], ["N", 0.4381, 0.1633, 0.4777], ["O", 0.6164, 0.6792, 0.6267], ["O", 0.5783, 0.3671, 0.8645], ["Hf", 0.4916, 0.1519, 0.6295], ["Mg", 0.0884, 0.1579, 0.5265], ["Hf", 0.7177, 0.6922, 0.7506], ["Mg", 0.9925, 0.422, 0.5515], ["O", 0.3453, 0.9495, 0.9761], ["N", 0.5231, 0.7373, 0.7906], ["O", 0.7137, 0.2431, 0.4725], ["O", 0.563, 0.2493, 0.9523], ["O", 0.7495, 0.753, 0.9766], ["O", 0.2549, 0.2236, 0.9757], ["Mg", 0.058, 0.6222, 0.7587], ["N", 0.2853, 0.1322, 0.6267], ["O", 0.7342, 0.4086, 0.6701], ["O", 0.4343, 0.686, 0.9737], ["O", 0.1423, 0.4231, 0.4963], ["O", 0.5598, 0.5847, 0.7185], ["Mg", 0.835, 0.1046, 0.9022], ["O", 0.6477, 0.5597, 0.4688], ["O", 0.6641, 0.0455, 0.8723], ["O", 0.6253, 0.0493, 0.785], ["Hf", 0.0536, 0.0681, 0.6196], ["O", 0.3763, 0.4626, 0.4716], ["Mg", 0.4429, 0.3304, 0.535], ["O", 0.4684, 0.3757, 0.638], ["Hf", 0.6238, 0.8752, 0.8351], ["O", 0.7696, 0.53, 0.7989], ["O", 0.0449, 0.6111, 0.8243], ["O", 0.9896, 0.696, 0.9022], ["Hf", 0.735, 0.8691, 0.6022], ["O", 0.5858, 0.8543, 0.4688], ["Hf", 0.1202, 0.5249, 0.8889], ["Mg", 0.583, 0.7214, 0.5265], ["O", 0.1377, 0.3548, 0.8403], ["O", 0.9747, 0.025, 0.9457], ["Hf", 0.8419, 0.058, 0.7837], ["O", 0.5723, 0.9627, 0.6446], ["O", 0.8367, 0.0564, 0.5991], ["O", 0.9027, 0.6472, 0.7196], ["O", 0.2794, 0.4131, 0.5742], ["Hf", 0.9364, 0.3619, 0.8127], ["Mg", 0.2463, 0.8893, 0.5297], ["Hf", 0.174, 0.1326, 0.8414], ["O", 0.4534, 0.3715, 0.7755], ["Hf", 0.2241, 0.3364, 0.6368], ["O", 0.0828, 0.9693, 0.56], ["Mg", 0.9153, 0.8411, 0.6944], ["Mg", 0.2478, 0.3318, 0.7645], ["N", 0.2025, 0.7745, 0.7611], ["O", 0.5454, 0.4933, 0.9449], ["O", 0.9168, 0.7859, 0.6276], ["O", 0.9361, 0.2675, 0.502], ["O", 0.0333, 0.223, 0.6718], ["O", 0.3596, 0.1711, 0.8638]]}, "definitions": "The barrier for holes is the channel's valence edge less the insulator's, and that for electrons is the insulator's conduction edge less the channel's. By our own rule, the glass's valence edge passes over one filled level for every 20 anions, which in oxides usually puts it 0.2 to 0.7 eV under the highest, and with nitrogen can put it further. Its conduction edge passes over up to as many empty levels that are spread over fewer than ten atoms.", "run_times": ["r²SCAN and HSE06 on the channel's crystal in our DFT code (8 atoms): 9 s on 16 vCPUs (AMD EPYC).", "melt, quench and vibrations of the glass with PET-MAD, 6 runs (112 atoms): 1,973 to 2,738 s each on 4 vCPUs (AMD EPYC).", "r²SCAN relaxation of the glass in our DFT code, 6 runs (112 atoms): 167 to 360 s each on 16 vCPUs (AMD EPYC, Intel Xeon).", "levels of the glass in our DFT code, once with HSE06 and twice with dielectric-dependent PBE0, 6 runs (112 atoms): 385 to 897 s each on 16 vCPUs (AMD EPYC, Intel Xeon).", "melt and quench of the insulator on the channel with PET-MAD, 10 runs (241 atoms): 989 to 1,797 s each on 16 vCPUs (AMD EPYC, Intel Xeon).", "r²SCAN relaxation of the stack in our DFT code, 10 runs (241 atoms): 132 to 267 s each on 16 vCPUs (AMD EPYC, Intel Xeon)."]}